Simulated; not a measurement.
{"formula": "CsMnFeCl6", "space_group": "P312", "property": "electric field gradients and quadrupole couplings", "method": {"name": "r²SCAN+U+rVV10 (U = 1.7 eV on Mn and 2.5 eV on Fe)", "program": "dft", "known_error": "In our tests on 74 crystals, none a known magnet or with a U, 83 quadrupole couplings lay typically 10% from the measured ones, but small ones can be far off, and in four salts with nearly degenerate d orbitals Fe's Mössbauer splittings were mostly 1.6 to 3 times too large."}, "notes": ["The gradients are for atoms at rest. Vzz is the tensor's principal value of largest size. A coupling is the size of eQVzz/h, for the isotope's tabulated quadrupole moment Q (Stone, IAEA, INDC(NDS)-0833, 2021).", "The gradients are those of the magnetic state, whose order, uneven filling of the orbitals or slight distortion can give a site a gradient or an asymmetry that the structure's symmetry forbids. Where it makes a site's atoms differ, the largest is given. An NQR line leaves out the hyperfine field of that order, which would split it.", "The remaining notes are on the crystal's structure and ground state.", "In our tests on five chlorides and bromides, the gap in r²SCAN with a U was up to 1.5 eV too narrow.", "r²SCAN+U+rVV10 can choose the wrong magnetic order, or give one to a crystal that really has none."], "caution": "Some of these results are doubtful; see the notes after them.", "structure": {"cell": {"a": 6.401, "c": 7.726}, "sites": [["Cs", "1a", 0, 0, 0], ["Mn", "1d", "1/3", "2/3", 0.5], ["Fe", "1f", "2/3", "1/3", 0.5], ["Cl", "6l", 0.3767, 0.015, 0.3196]], "relaxed_in": "r²SCAN+U+rVV10 (U = 1.7 eV on Mn and 2.5 eV on Fe)", "starting_structure": "a calculated one from the Alexandria database"}, "values": {"sites": {"Cs": {"Vzz_1e21_V_per_m2": -7.83, "asymmetry": 0.0, "isotope": "133Cs", "quadrupole_coupling_size_MHz": 0.649, "highest_NQR_line_MHz": 0.139}, "Mn": {"Vzz_1e21_V_per_m2": 0.57, "asymmetry": 0.0, "isotope": "55Mn", "quadrupole_coupling_size_MHz": 4.53, "highest_NQR_line_MHz": 1.36}, "Fe": {"Vzz_1e21_V_per_m2": -0.29, "asymmetry": 0.0}, "Cl": {"Vzz_1e21_V_per_m2": 8.7, "asymmetry": 0.88, "Vzz_axis": "towards a neighbouring Fe", "isotope": "35Cl", "quadrupole_coupling_size_MHz": 17.2, "highest_NQR_line_MHz": 9.65}}}, "ground_state": {"method": "r²SCAN+U+rVV10", "program": "dft", "energy_above_hull_meV_per_atom": 43, "magnetic_order": "ferrimagnetic"}, "notes_on_the_results": {"notes": ["By Löwdin's projections, Cl's p orbital along the axis of Vzz holds 1.77 electrons, and the two across it 1.90 each on average. These counts move charge from anions to cations, so they compare only between sites with like neighbours, and to about 0.03 electron. In our tests an imbalance of under 0.2 electron followed the gradient poorly.", "Where the asymmetry is near 1, Vzz's sign and axis say little.", "The remaining notes are on the crystal's structure and ground state.", "The crystal's relaxation began in space group C2 with 9 atoms in the primitive cell, and ended within 0.03 Å of the higher symmetry of space group P312."]}, "run_times": {"this_property": ["r²SCAN+U+rVV10 single point with electric field gradients (9 atoms, 144 k-points, spin-polarised): 40 s on 16 vCPUs (Intel Xeon).", "r²SCAN+U+rVV10 single point (9 atoms, 144 k-points, spin-polarised): 49 s on 16 vCPUs (Intel Xeon).", "Together these used 24 vCPU-minutes."]}}